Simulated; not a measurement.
{"formula": "BaWO4", "space_group": "Cmcm", "property": "refractive index and optical absorption", "method": {"name": "r²SCAN by independent particles, moved to HSE06's gap, without excitons, local fields, phonons or spin–orbit coupling", "program": "dft", "known_error": "In our tests on 54 crystals with direct gaps over 1.2 eV, it missed the refractive index measured below the gap by 3% on average, while Abbe numbers were about a quarter too high, and absorption near the edge was often only half the measured."}, "notes": ["If p, d or f levels of W form a band edge, spin–orbit coupling mixes them, which can brighten a weak or forbidden transition, though not one that parity forbids, and can shrink the spread between polarisations.", "The onsets share the error of HSE06's gap. In our tests on 25 oxides of early transition metals to which it gave 2 to 4 eV, HSE06 missed the measured gap, mostly an edge of absorption, by 0.4 eV on average, and was usually too wide.", "The remaining notes are on the crystal's structure and ground state.", "The gap in r²SCAN is typically 20 to 30% too narrow, by our tests."], "caution": "Some of these results are doubtful; see the notes after them.", "structure": {"cell": {"a": 3.955, "b": 14.457, "c": 5.939}, "sites": [["Ba", "4c", 0, 0.3605, 0.25], ["W", "4c", 0, 0.0953, 0.25], ["O", "4a", 0, 0, 0], ["O", "4c", 0, 0.5821, 0.25], ["O", "8f", 0, 0.1815, 0.0312]], "relaxed_in": "r²SCAN", "starting_structure": "a calculated one from the Materials Project"}, "values": {"refractive_index_at_long_wavelengths": 2.2, "electronic_permittivity": 4.83, "refractive_index_at_589_nm": 2.28, "refractive_index_at_589_nm_by_polarisation": {"along a": 2.23, "along b": 2.25, "along c": 2.36}, "birefringence_at_long_wavelengths": 0.121, "birefringence_at_589_nm": 0.128, "abbe_number": 20, "onset_of_direct_absorption_at_1_per_μm_eV": 4.14, "onset_above_band_gap_eV": 0.66, "onset_of_direct_absorption_at_10_per_μm_eV": 4.44, "direct_absorption_at_589_nm_per_μm": 0, "efficiency_of_an_ideal_solar_cell_0.5_μm_thick_by_direct_absorption_percent": 0.0}, "measured": ["Measured on BaWO4 (I41/a): refractive index 1.84.", "Measured on BaWO4 (tetragonal, I41/a): refractive index 1.8426 (single crystal, at 589 nm, in the basal plane, 298 K).", "Measured on BaWO4 (tetragonal, I41/a): refractive index 1.8405 (single crystal, at 589 nm, along c, 298 K).", "Measured on BaWO4 (tetragonal, I41/a): refractive index 1.84 (at 1064 nm)."], "ground_state": {"method": "r²SCAN", "program": "dft", "energy_above_hull_meV_per_atom": 109, "magnetic_order": "none"}, "notes_on_the_results": {"notes": ["Every transition is moved up by 0.97 eV, which makes the least direct gap 3.54 eV, as in HSE06. The band gap in HSE06 is 3.48 eV, and without phonons nothing is absorbed between the two.", "The transition across r²SCAN's least direct gap, at Γ, is forbidden or nearly so: its Kane energy 2|p|²/m is under 0.01 eV. The first transition at that point whose mean Kane energy is 1 eV or more lies 0.61 eV higher.", "Direct absorption that is under 1 per μm, but can still matter in a thick piece, begins at the least direct gap of 3.54 eV.", "Some polarisation reaches 1 per μm at 4.07 eV, and at 4.29 eV all of them do, a spread of 0.22 eV. By axis, it is first reached at 4.07 eV along a, 4.29 eV along b and 4.15 eV along c.", "Up to 11 eV, the mean ε₂, smoothed by 0.1 eV, has 5 peaks, of which the lowest in energy and the most prominent are 7.7 at 5.0 eV, 7.8 at 5.9 eV, 5.7 at 6.6 eV and 5.3 at 10.0 eV.", "Spin–orbit coupling, which is left out, narrows the least direct gap by 0.06 eV, and may move the onsets by as much.", "The remaining notes are on the crystal's structure and ground state.", "The crystal lies 109 meV per atom above another structure of this formula, one from the Materials Project in space group I4_1/a."]}, "run_times": {"this_property": ["HSE06 single point (12 atoms, 48 k-points): 10 s on 16 vCPUs (AMD EPYC).", "r²SCAN single point with independent-particle optics (12 atoms, 135 k-points, 105 bands, k·p interpolation between the k-points): 40 s on 4 vCPUs (AMD EPYC).", "r²SCAN single point with independent-particle optics (12 atoms, 135 k-points, 1 k-point for the optics, 40 empty bands): 15 s on 4 vCPUs (AMD EPYC).", "Together these used 6.3 vCPU-minutes."]}}